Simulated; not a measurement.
{"formula": "Rb3Hg2Br7", "space_group": "Cmmm", "property": "refractive index and optical absorption", "method": {"name": "r²SCAN+rVV10 by independent particles, moved to HSE06's gap, without excitons, local fields, phonons or spin–orbit coupling", "program": "dft", "known_error": "In our tests on 54 crystals with direct gaps over 1.2 eV, it missed the refractive index measured below the gap by 3% on average, while Abbe numbers were about a quarter too high, and absorption near the edge was often only half the measured."}, "notes": ["If p, d or f levels of Hg form a band edge, spin–orbit coupling mixes them, which can brighten a weak or forbidden transition, though not one that parity forbids, and can shrink the spread between polarisations."], "caution": "Some of these results are doubtful; see the notes after them.", "values": {"refractive_index_at_long_wavelengths": 2.04, "electronic_permittivity": 4.18, "refractive_index_at_589_nm": 2.38, "refractive_index_at_589_nm_by_polarisation": {"along a": 2.33, "along b": 2.39, "along c": 2.42}, "birefringence_at_long_wavelengths": 0.024, "birefringence_at_589_nm": 0.09, "abbe_number": null, "onset_of_direct_absorption_at_1_per_μm_eV": 1.79, "onset_above_band_gap_eV": 1.08, "onset_of_direct_absorption_at_10_per_μm_eV": 3.65, "direct_absorption_at_589_nm_per_μm": 4.9, "efficiency_of_an_ideal_solar_cell_0.5_μm_thick_by_direct_absorption_percent": 7.3}, "structure": {"cell": {"a": 5.652, "b": 26.739, "c": 5.468}, "sites": [["Rb", "2a", 0, 0, 0], ["Rb", "4i", 0, 0.1804, 0], ["Hg", "4j", 0, 0.395, 0.5], ["Br", "2c", 0.5, 0, 0.5], ["Br", "4i", 0, 0.4024, 0], ["Br", "4j", 0, 0.0965, 0.5], ["Br", "4j", 0, 0.2949, 0.5]], "relaxed_in": "r²SCAN+rVV10", "starting_structure": "a calculated one from the Alexandria database"}, "ground_state": {"method": "r²SCAN+rVV10", "program": "dft", "energy_above_hull_meV_per_atom": 55, "magnetic_order": "none"}, "notes_on_the_results": {"notes": ["Every transition is moved up by 0.58 eV, which makes the least direct gap 1.68 eV, as in HSE06. The band gap in HSE06 is 0.70 eV, and without phonons nothing is absorbed between the two.", "The transition across r²SCAN+rVV10's least direct gap, at Γ, is weak: its Kane energy 2|p|²/m is 0.75 eV, as a mean over polarisations (2.2 along a, 0.00 along b and 0.00 along c). The first transition at that point whose mean Kane energy is 1 eV or more lies 0.30 eV higher.", "Some polarisation reaches 1 per μm at 1.70 eV, and at 1.99 eV all of them do, a spread of 0.30 eV. By axis, it is first reached at 1.70 eV along a, 1.96 eV along b and 1.99 eV along c.", "Up to 9 eV, the mean ε₂, smoothed by 0.1 eV, has peaks of 1.6 at 2.3 eV and 3.8 at 4.0 eV.", "Light of 589 nm lies above the direct gap, so the index there is the real part of a complex one, which we haven't tested and which can change fast with the wavelength. The mean index doesn't rise from 656 nm to 486, where it is 2.28 and 2.16, so it has no Abbe number.", "Sunlight (AM1.5G) offers 60.5 mA/cm² above the band gap of 0.70 eV, of which a film 500 nm thick on a mirror, with no reflection at its front, absorbs 19.9 by direct transitions. With only the radiative loss of a perfect absorber with that gap, a film's efficiency would be 7.3%. With so indirect a gap a real film also absorbs with a phonon's help, as silicon does, and could be far more efficient.", "Spin–orbit coupling, which is left out, narrows the least direct gap by 0.08 eV, and may move the onsets by as much.", "The onsets share the error of HSE06's gap. In our tests on 27 semiconductors to which it gave under 1 eV, HSE06 missed the measured gap by 0.2 eV on average.", "The remaining notes are on the crystal's structure and ground state.", "The crystal's strongest bonds, judged by their lengths, formed layers before its relaxation, and now form a three-dimensional network.", "In r²SCAN+rVV10, a gap as narrow as this crystal's is often half the real one, or less."]}, "run_times": {"this_property": ["HSE06 single point with band energies (12 atoms, 45 k-points, bands at 6 k-points): 36 s on 32 vCPUs (Intel Xeon).", "r²SCAN+rVV10 single point with independent-particle optics (12 atoms, 80 k-points, 40-point k-mesh for the optics, 129 bands, k·p interpolation between the k-points): 1.7 min on 4 vCPUs (Intel Xeon).", "r²SCAN+rVV10 single point with independent-particle optics (12 atoms, 80 k-points, 1 k-point for the optics, 21 empty bands): 49 s on 4 vCPUs (Intel Xeon).", "Together these used 29 vCPU-minutes."]}}